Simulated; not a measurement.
{"formula": "ZrS2", "space_group": "P6_3/mmc", "property": "band gap under pressure", "method": {"name": "r²SCAN+rVV10, from cells of slightly less and more volume with the shape and atoms relaxed, at 0 K", "program": "dft", "known_error": "In our tests of r²SCAN on nine mostly stiff crystals without moments, the gap's dE/d ln V was on average 1.0 eV from the measured one and its dE/dP 7 meV per GPa, though a soft crystal's error per GPa can be many times that."}, "notes": ["Its molecules, chains or layers are only weakly bound to one another, so the modulus, and any slope per GPa, is rough.", "The remaining notes are on the crystal's structure and ground state.", "The gap in r²SCAN+rVV10 is typically 20 to 30% too narrow, by our tests."], "caution": "Some of these results are doubtful; see the notes after them.", "structure": {"cell": {"a": 3.675, "c": 12.84}, "sites": [["Zr", "2a", 0, 0, 0], ["S", "4f", "1/3", "2/3", 0.1122]], "relaxed_in": "r²SCAN+rVV10", "starting_structure": "a calculated one from the Alexandria database"}, "values": {"gap_slope_with_pressure_meV_per_GPa": null, "gap_slope_with_log_volume_eV": null, "least_direct_gap_slope_with_log_volume_eV": null, "hydrostatic_bulk_modulus_GPa": 21.9}, "measured": ["Measured on ZrS2 (P-3m1): bulk modulus 32.7 GPa (powder, synchrotron XRD without pressure medium)."], "ground_state": {"method": "r²SCAN+rVV10", "program": "dft", "energy_above_hull_meV_per_atom": 26, "band_gap_eV": 1.15, "magnetic_order": "none"}, "notes_on_the_results": {"notes": ["With 2% less and more volume (steps of 0.02 in ln V), and the shape and atoms relaxed, the pressure changes by +0.50 and −0.37 GPa, which is a bulk modulus of 21.9 GPa. Each 1% of volume changes a by 0.11% and c by 0.78%.", "The r²SCAN+rVV10 gap changes by −112 meV when squeezed and by +101 meV when stretched. Those make no single slope. The squeezed side alone gives a dE/d ln V of 5.58 eV and the stretched side 5.05, and neither counts as a result.", "The least direct gap changes by −82 meV when squeezed and by +72 meV when stretched. Those make no single slope. The squeezed side alone gives a dE/d ln V of 4.10 eV and the stretched side 3.62, and neither counts as a result.", "In this method a strain lowers the structure's energy, so it is mechanically unstable, and these results are for it with its symmetry kept.", "The remaining notes are on the crystal's structure and ground state.", "The crystal lies 26 meV per atom above another structure of this formula, in space group P-3m1."]}, "run_times": {"this_property": ["r²SCAN+rVV10 relaxation in a fixed cell, 5 runs (6 atoms, 300 k-points): from 8 s (1 step) to 12 s (3 steps) on 4 vCPUs (AMD EPYC), summing to 50 s.", "r²SCAN+rVV10 single point with band energies, 3 runs (6 atoms, 72 k-points, bands at 40 k-points): 6 to 7 s each on 4 vCPUs (AMD EPYC), summing to 20 s.", "Together these used 4.7 vCPU-minutes."]}}